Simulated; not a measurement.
{"formula": "CaHI", "space_group": "P4/nmm", "property": "relaxed structure and formation energy", "method": {"name": "r²SCAN+rVV10", "program": "dft", "known_error": "On layered crystals in our tests, it missed measured formation enthalpies by 0.08 eV per atom and volumes by 1.9% on average. Its competing phases and elements may have used one too. Put on one zero, their energies agreed within 0.13 meV per atom in nine of ten, but about one magnetic run in fifty ended in another state."}, "notes": ["The values with spin–orbit coupling rest on a further run, with no atom moved. All the others leave it out.", "The hull is built from a list of measured and predicted phases of these elements, in the same method. Most of those were relaxed by a learned potential and then loosely by DFT, which in a few left the potential's cell as it was.", "The formation energy leaves out zero-point energy, which matters with so much hydrogen.", "The formation energy is relative to fcc Ca, H₂ molecules and solid I₂.", "Our list of phases has no other structure of this formula, so none was compared.", "The gap in r²SCAN+rVV10 is typically 20 to 30% too narrow, by our tests.", "With spin–orbit coupling a gap in r²SCAN+rVV10 is usually too narrow, so it needn't be nearer the real one than the gap without."], "structure": {"origin_choice": 2, "cell": {"a": 4.002, "c": 8.773}, "sites": [["Ca", "2c", 0.25, 0.25, 0.1382], ["H", "2a", 0.75, 0.25, 0], ["I", "2c", 0.25, 0.25, 0.6826]], "relaxed_in": "r²SCAN+rVV10", "before_relaxation": {"source": "a measured one from the Crystallography Open Database", "space_group": "P4/nmm", "origin_choice": 2, "cell": {"a": 4.071, "c": 8.941}, "sites": [["Ca", "2c", 0.25, 0.25, 0.16], ["H", "2a", 0.75, 0.25, 0], ["I", "2c", 0.25, 0.25, 0.675]]}}, "values": {"formation_energy_eV_per_atom": -1.306, "energy_above_hull_meV_per_atom": 0, "cohesive_energy_eV_per_atom": 3.31, "band_gap_eV": 3.61, "gap_is_direct": false, "least_direct_gap_eV": 3.88, "density_g_per_cm3": 3.97, "volume_Å3_per_atom": 23.42, "magnetic_order": "none", "formation_energy_with_spin_orbit_eV_per_atom": -1.296, "band_gap_with_spin_orbit_eV": 3.42, "least_direct_gap_with_spin_orbit_eV": 3.68, "dimensions_of_bonding": 2, "is_polar": false, "nearest_neighbours_Å": {"Ca–H": 2.34, "Ca–I": 3.24}, "neighbours": {"Ca": "4 H at 2.34 Å and 4 I at 3.24 Å [CaH₄I₄ square antiprism; 1 more I at 4.00 Å]", "H": "4 Ca at 2.34 Å", "I": "4 Ca at 3.24 Å"}, "shortest_distances_of_other_pairs_Å": {"Ca–Ca": 3.73}, "lowest_mixture_of_other_formulas": [{"formula": "CaH2", "space_group": "Pnma", "share_of_atoms": 0.5, "formation_energy_eV_per_atom": -0.697, "structure_is_from": "the Materials Project"}, {"formula": "CaI2", "space_group": "P-3m1", "share_of_atoms": 0.5, "formation_energy_eV_per_atom": -1.849, "structure_is_from": "the Materials Project"}], "energy_above_that_mixture_meV_per_atom": -33}, "measured": ["Measured at an unlisted temperature: a = 4.071 Å and c = 8.941 Å (Wyckoff, Crystal Structures, volume 1, 1963; COD 9009167). The relaxed volume is 5.2% smaller. In the measured cell, the relaxed fractional coordinates put every atom within 0.20 Å of its measured place.", "Measured: density 3.76 g/cm³ (PbFCl type).", "Measured: density 3.65 g/cm³ (PbClF type, 298 K).", "Measured: volume 24.70 Å³/atom (diffraction)."], "notes_on_the_results": {"notes": ["DFT reaches this structure both by itself and after a learned potential has taken the relaxation's first steps. No distortion of lower symmetry was looked for, except any that an order of spins or orbitals brings, so the crystal may be unstable against one.", "Its volume ends 5% smaller than in the measured structure from which it began. The calculation leaves out thermal and zero-point expansion.", "Through its 4 H and 4 I, Ca shares faces with 4 Ca, edges with 4 Ca, and corners with 4 Ca.", "The strongest bonds, judged by their lengths, form layers, and the shortest contact between those is I–I at 4.27 Å.", "No moments survive from a start with parallel spins.", "The band gap is indirect, from Z to M. The least direct gap lies at Z."]}, "run_times": {"relaxation_and_ground_state": ["r²SCAN+rVV10 single point, 3 runs (6 atoms): from 5 s (75 k-points) to 9 s (64 k-points, spin-polarised) on 4 vCPUs (AMD EPYC), summing to 21 s.", "r²SCAN+rVV10 relaxation, 4 runs (6 atoms): from 6 s (75 k-points, 5 steps) to 7 s (294 k-points, 2 steps) on 4 vCPUs (AMD EPYC), summing to 27 s.", "r²SCAN+rVV10 single point with band energies, 2 runs (6 atoms, 64 k-points): 4 s (bands at 13 k-points) and 8 s (bands at 65 k-points) on 4 vCPUs (AMD EPYC).", "r²SCAN+rVV10+SOC single point with band energies (6 atoms, 75 k-points, bands at 11 k-points): 9 s on 4 vCPUs (AMD EPYC).", "r²SCAN+rVV10+SOC single point with band energies (6 atoms, 75 k-points, with a search for the band edges over many further k-points): 7 s on 16 vCPUs (AMD EPYC).", "Together these used 6.5 vCPU-minutes."]}}